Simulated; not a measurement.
{"formula": "LiPrO2", "space_group": "P2_1/c", "property": "point defect", "of": {"defect": "O vacancy", "site": ["O", "4e", 0.0733, 0.6305, 0.7961]}, "method": {"name": "r²SCAN supercell at one k-point, searched from several starting structures in PBEsol, corrected for its size, and set against HSE06's band edges", "program": "VASP 6.6.1, with our DFT code for the band edges and the permittivity, and pydefect 0.10.1 for the correction", "known_error": "Seven anion vacancies' levels were 0.6 eV from measured ones on average; formation energies were 0.5 eV off for Schottky and Frenkel pairs, nearly all in halides, and a like calculation of neutral oxygen vacancies was 0.8 eV off."}, "notes": ["Aligned by the mean electrostatic potential, HSE06's valence-band top lies 0.74 eV below r²SCAN's, and its conduction-band bottom 0.22 eV above r²SCAN's, whose gap is 3.99 eV with the supercell's settings. The 4f electrons of Pr are held in the core, so any band edge, level or trapping that they would bring is left out. Unless it is said below, a deep level stays put while those edges move, so its depth changes by that edge's shift.", "The competing phases have Pr only as trivalent, so a real phase with another valence could raise the defect's least cost.", "The remaining notes are on the crystal's structure and ground state.", "Pr is calculated as trivalent, with its 4f electrons held in the core, so their moment and levels are left out. Its PAW file is pslibrary's, regenerated with an added f projector that was set by agreement with VASP.", "Pr's filled 4f level can really lie above the anions' bands, and narrow the gap greatly.", "The gap in r²SCAN is usually too narrow, unless a real 4f level lies inside it."], "caution": "The crystal's structure or ground state is in some doubt; see the notes after the results.", "values": {"host_band_gap_eV": 4.96, "stable_charges": [2, 1, 0, -1], "transition_levels": [{"charges": "+2/+1", "above_valence_band_eV": 2.84, "below_conduction_band_eV": 2.12}, {"charges": "+1/0", "above_valence_band_eV": 3.81, "below_conduction_band_eV": 1.15}, {"charges": "0/-1", "above_valence_band_eV": 4.61, "below_conduction_band_eV": 0.34}], "formation_energy_with_fermi_level_at_valence_band_top_eV": {"+2": -5.82, "+1": -2.98, "0": 0.83, "-1": 5.44, "-2": 10.86}, "formation_energy_with_fermi_level_in_mid_gap_eV": -0.86, "growth_for_these_energies": {"favours_the_defect": "most", "chemical_potentials_from_elements_at_0_K_eV": {"O": -5.9}, "in_equilibrium_with": ["solid Li₂O from the Materials Project", "solid LiPr₂O₃ from Alexandria"]}, "opposite_growth": {"chemical_potentials_from_elements_at_0_K_eV": {"O": -1.1}, "in_equilibrium_with": ["O₂ gas at 1000 K and 1 bar"], "adds_to_formation_energy_eV": 4.8}, "unpaired_electrons": {"+2": 0, "+1": 1, "0": 0, "-1": 1}, "capture_of_a_carrier": {"charge_before": 1, "captures": "hole", "zero_phonon_line_eV": 2.84, "relaxation_energy_eV": 0.89, "mean_phonon_energy_meV": 51, "huang_rhys_factor": 17.3, "classical_barrier_to_nonradiative_capture_eV": 1.06, "emission_peak_if_radiative_eV": 1.95, "emission_width_at_300_K_eV": 0.58}}, "structure": {"cell": {"a": 5.813, "b": 6.146, "c": 5.827, "beta": 102.26}, "sites": [["Li", "4e", 0.1638, 0.1418, 0.1888], ["Pr", "4e", 0.2989, 0.57, 0.1984], ["O", "4e", 0.0733, 0.6305, 0.7961], ["O", "4e", 0.4084, 0.2386, 0.9838]], "relaxed_in": "r²SCAN", "starting_structure": "a calculated one from the Materials Project"}, "ground_state": {"method": "r²SCAN", "program": "our DFT code", "energy_above_hull_meV_per_atom": 0, "magnetic_order_without_4f_moments": "none"}, "notes_on_the_results": {"notes": ["Charges from +2 to −2 were calculated, in a supercell of 64 atoms whose images lie 9.5 Å apart. There, at one mean-value k-point, away from Γ, VASP relaxed 14 defect structures with PBEsol, and then, with r²SCAN, the best at each charge that the defect held. A relaxation stops, often at its first step in the second functional, once it is predicted to gain under 4 meV more in the first or 8 meV in the second, and that gain is counted. One that runs out of steps may have up to 50 meV left. The size correction (after Kumagai and Oba) uses a static permittivity of 15.1 to 19.5 by axis. Of two sites it is on the one that is lowest at a charge of +2, by 0.01 eV in PBEsol. Its other charges were started only there, and on another site its levels may differ.", "At a charge of +2, its 2 nearest Li (at first 1.90 to 1.98 Å away) move by 0.3 to 0.6 Å outwards. At a charge of +1, with one unpaired electron and 54% of the atoms' spin on three Pr and one Li, its 2 nearest Li (at first 1.90 to 1.98 Å away) move by 0.1 to 0.4 Å outwards. At a charge of 0, its 2 nearest Li (at first 1.90 to 1.98 Å away) move about 0.1 Å outwards. At a charge of −1, with one unpaired electron and 35% of the atoms' spin on one Pr, its 2 nearest Li (at first 1.90 to 1.98 Å away) move about 0.1 Å outwards.", "At a charge of +1 the defect can capture a hole from the valence-band top, which frees 2.84 eV. The atoms then move, by 2.4 amu^½ Å in mass-weighted distance, and give 0.89 eV to phonons, so the emission peaks at 1.95 eV. Of that relaxation, 0.39 eV is the correction for the cell's size, mostly for the ions' polarisation beyond it. The motion and its forces are only those within the cell. By the forces that set off that motion, the phonons' mean energy is 51 meV, and so the Huang–Rhys factor is 17. That makes the band 0.50 eV wide at half its height in the cold, and 0.58 eV at 300 K. The two states' parabolas cross 1.1 eV up, which is the classical barrier to capture without light. Any error in HSE06's gap passes into these energies. Stiff modes rule the phonons' mean energy, so the Huang–Rhys factor is a lower bound. The hole is taken from its band's edge, though by this method it first traps itself in this crystal, by 0.27 eV, which would lower the zero-phonon line by as much. In our tests in GaN, this method's emission peaks were 0.15 to 0.9 eV too low.", "O₂ is taken as no richer than at 1000 K and 1 bar, and all else is at 0 K. With the Fermi level less than 2.98 eV above the valence-band top its energy is below zero, so it would form until it had pushed the Fermi level back.", "At a charge of −2, where it isn't stable, the last carriers may be the band's own, which only so small a cell holds near the defect. By this method, the last electron at a charge of −1 is bound hardly more deeply, if at all, than one that traps itself in the perfect crystal, which gains perhaps 0.24 eV with its self-interaction avoided. So it may belong or pass to the host, and that charge may not be stable. HSE06 often makes so wide a gap too narrow, by a few tenths of an eV or, in the widest, by over 2 eV, so levels may lie further from one edge or both than is given, and one just inside the true gap may be missed. The edges' error also passes into the formation energies of charged states, and of those with a shallow or localised carrier.", "The remaining notes are on the crystal's structure and ground state.", "Learned potentials relaxed some other structures of this formula and put them higher, and DFT didn't calculate them, so one may still be lower."]}, "run_times": {"this_property": ["Our DFT code, r²SCAN single point (16 atoms, 48 k-points): 10 s on 4 vCPUs (AMD EPYC).", "Our DFT code, HSE06 single point with band energies (16 atoms, 30 k-points, bands at 3 k-points): 73 s on 16 vCPUs (AMD EPYC).", "Our DFT code, r²SCAN single point with band energies (16 atoms, 90 k-points, bands at 4 k-points): 12 s on 4 vCPUs (AMD EPYC).", "Our DFT code, r²SCAN DFPT Γ-point phonons, permittivity and Born charges with their ground state (16 atoms, 48 k-points, 4×4×4 k-mesh for the field's response in a reduced basis, 128-point k-mesh for the sum of the electric susceptibility): 4.5 min on 16 vCPUs (AMD EPYC).", "pydefect, finite-size charge corrections, 16 runs: 2 to 4 s each on 4 vCPUs, summing to 49 s.", "Its runs, timed or not, include those on the perfect crystal, and any on an element, but not those behind its hull of competing phases."]}}